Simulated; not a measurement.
{"material": "amorphous Hf₀.₈Al₀.₂O₁.₃₈N₀.₃₅ on 4H-SiC", "family": "amorphous insulators on GaN and silicon carbide", "design": {"channel": "4H-SiC", "host": "Hf", "guest": "Al", "share": 0.2, "nitrogen": 0.2}, "what": "one periodic stack of amorphous Hf₀.₈Al₀.₂O₁.₃₈N₀.₃₅ and 4H-SiC(0001), with two interfaces", "formula": "Al7Hf29C120H24N15O58Si120", "method": "Quenched from the melt with the learned potential PET-MAD, and partly relaxed in r²SCAN with the channel's inner planes held. The barriers use this stack's line-up, HSE06 edges for the channel, and dielectric-dependent PBE0 edges for the vibrating glass. The channel is two mirrored halves, whose backs are capped with hydrogen and face each other across a gap.", "check_against_measurements": {"summary": "Barriers for holes were compared with 18 photoemission values from three groups, mostly of simple oxides on GaN. A change of insulator within one group's values was 0.63 eV off, against 1.03 eV for predicting no change, but among the metal oxides alone it was hardly better than predicting no change. Barriers for electrons failed the same check (1.6 eV off, no better than no change), and oxynitrides, the interface's own dipole and the other properties are unchecked.", "properties": {"barrier for holes": {"bar": "missed, with an error in a change of 0.63 eV, where 0.5 was allowed and predicting no change gives 1.03", "least_change_taken_as_resolved": "0.65 eV"}}, "failed": {"barrier for electrons": "an error in a change of 1.63 eV, against a bar of 0.50 and 1.60 for predicting no change"}}, "known_limit": "Against 12 measured cases on GaN and SiC, ten of this method's conduction edges were within about 0.8 eV, as often high as low. MgO's was about 3 eV too low, and that of an oxide of Al and Ti 1.5 eV too high. So a change in the barrier for electrons between insulators was no better than predicting none.", "caveats": ["By our own rule, a cell is partly crystallised if its cations' strongest Bragg peak is over half a perfect crystal's. Glassy ones have 0.15 to 0.4 of it, and some lie between.", "The hybrid's gaps of these glasses can miss those of real films by about 2 eV either way. Silica's is 9.9 eV against a measured 8.9 (Afanas'ev and Stesmans, 2000), and MgO's barriers on GaN are 2.3 eV for holes and 0.1 for electrons, against a measured 1.2 and 2.8 (Supardan and colleagues, 2019)."], "against_photoemission": "This very pair wasn't compared. In the check's HfO₂ on 4H-SiC, the insulator's conduction edge over the channel's valence edge is 0.23 eV above one group's measured value, and the barrier for holes is 0.57 eV above one group's measured value. Nitrogen moves the valence edge, and this design may miss by another amount.", "quench_ps": 13.8, "partly_crystallised": false, "strongest_bragg_peak_of_the_cations": 0.411, "barriers_ev": {"electrons": 0.412, "holes": 1.323}, "r2scan_gap_at_one_k_point_ev": 2.78, "largest_force_left_ev_angstrom": 0.088, "structure_from_learned_potential": {"lattice_angstrom": [[9.228, 5.328, 0.0], [-9.228, 5.328, 0.0], [0.0, 0.0, 43.494]], "sites_fractional": [["Si", 0.9987, 0.5006, 0.63], ["Si", 0.1708, 0.8335, 0.6317], ["Si", 0.9935, 0.9975, 0.632], ["Si", 0.1644, 0.328, 0.6305], ["Si", 0.3294, 0.6625, 0.6301], ["Si", 0.3335, 0.1657, 0.6303], ["Si", 0.4969, 0.4981, 0.6312], ["Si", 0.6647, 0.833, 0.6294], ["Si", 0.5004, 0.0003, 0.6284], ["Si", 0.6636, 0.3336, 0.6299], ["Si", 0.8306, 0.6654, 0.6319], ["Si", 0.8317, 0.1691, 0.6291], ["C", 0.1665, 0.667, 0.6157], ["C", 0.3323, 0.0004, 0.6157], ["C", 0.1648, 0.1624, 0.6166], ["C", 0.3307, 0.4969, 0.6161], ["C", 0.4969, 0.8301, 0.616], ["C", 0.4971, 0.3326, 0.616], ["C", 0.6641, 0.6653, 0.6162], ["C", 0.8304, 0.9997, 0.6154], ["C", 0.6656, 0.1688, 0.6151], ["C", 0.8307, 0.4993, 0.6158], ["C", 0.0004, 0.8324, 0.618], ["C", 0.0011, 0.3338, 0.616], ["Si", 0.1666, 0.6669, 0.5723], ["Si", 0.3325, 0.0001, 0.5721], ["Si", 0.1663, 0.1657, 0.5726], ["Si", 0.3328, 0.4994, 0.5724], ["Si", 0.4993, 0.8324, 0.5721], ["Si", 0.4994, 0.3333, 0.5722], ["Si", 0.6663, 0.6663, 0.5726], ["Si", 0.8329, 0.9997, 0.5722], ["Si", 0.6667, 0.1675, 0.5719], ["Si", 0.8328, 0.5, 0.5724], ["Si", 0.0001, 0.8331, 0.5733], ["Si", 0.0005, 0.3336, 0.5723], ["C", 0.1667, 0.5, 0.5578], ["C", 0.3333, 0.8333, 0.5578], ["C", 0.1667, 1.0, 0.5578], ["C", 0.3333, 0.3333, 0.5578], ["C", 0.5, 0.6667, 0.5578], ["C", 0.5, 0.1667, 0.5578], ["C", 0.6667, 0.5, 0.5578], ["C", 0.8333, 0.8333, 0.5578], ["C", 0.6667, 1.0, 0.5578], ["C", 0.8333, 0.3333, 0.5578], ["C", 0.0, 0.6667, 0.5578], ["C", 0.0, 0.1667, 0.5578], ["Si", 0.1667, 0.5, 0.5143], ["Si", 0.3333, 0.8333, 0.5143], ["Si", 0.1667, 1.0, 0.5143], ["Si", 0.3333, 0.3333, 0.5143], ["Si", 0.5, 0.6667, 0.5143], ["Si", 0.5, 0.1667, 0.5143], ["Si", 0.6667, 0.5, 0.5143], ["Si", 0.8333, 0.8333, 0.5143], ["Si", 0.6667, 1.0, 0.5143], ["Si", 0.8333, 0.3333, 0.5143], ["Si", 0.0, 0.6667, 0.5143], ["Si", 0.0, 0.1667, 0.5143], ["C", 0.1667, 0.6667, 0.4998], ["C", 0.3333, 0.0, 0.4998], ["C", 0.1667, 0.1667, 0.4998], ["C", 0.3333, 0.5, 0.4998], ["C", 0.5, 0.8333, 0.4998], ["C", 0.5, 0.3333, 0.4998], ["C", 0.6667, 0.6667, 0.4998], ["C", 0.8333, 0.0, 0.4998], ["C", 0.6667, 0.1667, 0.4998], ["C", 0.8333, 0.5, 0.4998], ["C", 0.0, 0.8333, 0.4998], ["C", 0.0, 0.3333, 0.4998], ["Si", 0.1667, 0.6667, 0.4564], ["Si", 0.3333, 0.0, 0.4564], ["Si", 0.1667, 0.1667, 0.4564], ["Si", 0.3333, 0.5, 0.4564], ["Si", 0.5, 0.8333, 0.4564], ["Si", 0.5, 0.3333, 0.4564], ["Si", 0.6667, 0.6667, 0.4564], ["Si", 0.8333, 0.0, 0.4564], ["Si", 0.6667, 0.1667, 0.4564], ["Si", 0.8333, 0.5, 0.4564], ["Si", 0.0, 0.8333, 0.4564], ["Si", 0.0, 0.3333, 0.4564], ["C", 1.0, 0.5, 0.4421], ["C", 0.1667, 0.8333, 0.4421], ["C", 0.0, 0.0, 0.4421], ["C", 0.1667, 0.3333, 0.4421], ["C", 0.3333, 0.6667, 0.4421], ["C", 0.3333, 0.1667, 0.4421], ["C", 0.5, 0.5, 0.4421], ["C", 0.6667, 0.8333, 0.4421], ["C", 0.5, 1.0, 0.4421], ["C", 0.6667, 0.3333, 0.4421], ["C", 0.8333, 0.6667, 0.4421], ["C", 0.8333, 0.1667, 0.4421], ["Si", 1.0, 0.5, 0.3985], ["Si", 0.1667, 0.8333, 0.3985], ["Si", 0.0, 0.0, 0.3985], ["Si", 0.1667, 0.3333, 0.3985], ["Si", 0.3333, 0.6667, 0.3985], ["Si", 0.3333, 0.1667, 0.3985], ["Si", 0.5, 0.5, 0.3985], ["Si", 0.6667, 0.8333, 0.3985], ["Si", 0.5, 1.0, 0.3985], ["Si", 0.6667, 0.3333, 0.3985], ["Si", 0.8333, 0.6667, 0.3985], ["Si", 0.8333, 0.1667, 0.3985], ["C", 0.1667, 0.6667, 0.384], ["C", 0.3333, 0.0, 0.384], ["C", 0.1667, 0.1667, 0.384], ["C", 0.3333, 0.5, 0.384], ["C", 0.5, 0.8333, 0.384], ["C", 0.5, 0.3333, 0.384], ["C", 0.6667, 0.6667, 0.384], ["C", 0.8333, 0.0, 0.384], ["C", 0.6667, 0.1667, 0.384], ["C", 0.8333, 0.5, 0.384], ["C", 0.0, 0.8333, 0.384], ["C", 0.0, 0.3333, 0.384], ["H", 0.1667, 0.6667, 0.3594], ["H", 0.3333, 0.0, 0.3594], ["H", 0.1667, 0.1667, 0.3594], ["H", 0.3333, 0.5, 0.3594], ["H", 0.5, 0.8333, 0.3594], ["H", 0.5, 0.3333, 0.3594], ["H", 0.6667, 0.6667, 0.3594], ["H", 0.8333, 0.0, 0.3594], ["H", 0.6667, 0.1667, 0.3594], ["H", 0.8333, 0.5, 0.3594], ["H", 0.0, 0.8333, 0.3594], ["H", 0.0, 0.3333, 0.3594], ["Si", 0.0014, 0.5045, 0.9998], ["Si", 0.173, 0.841, 0.9984], ["Si", 0.0013, 0.0039, 0.0001], ["Si", 0.1687, 0.3413, 0.9996], ["Si", 0.3364, 0.6733, 0.9995], ["Si", 0.3333, 0.1724, 1.0], ["Si", 0.5065, 0.5086, 0.9996], ["Si", 0.6703, 0.8407, 0.9996], ["Si", 0.5022, 0.0054, 0.9982], ["Si", 0.669, 0.3357, 0.001], ["Si", 0.8376, 0.6715, 0.0001], ["Si", 0.8353, 0.1712, 0.9999], ["C", 0.1696, 0.6726, 0.0135], ["C", 0.3369, 0.0063, 0.0136], ["C", 0.1674, 0.1728, 0.0142], ["C", 0.3371, 0.5064, 0.0139], ["C", 0.5021, 0.8388, 0.0137], ["C", 0.5014, 0.338, 0.0141], ["C", 0.6712, 0.6741, 0.0143], ["C", 0.8354, 0.0044, 0.0143], ["C", 0.6673, 0.1683, 0.0142], ["C", 0.8355, 0.5034, 0.0148], ["C", 0.0052, 0.8378, 0.0138], ["C", 0.0016, 0.3377, 0.0142], ["Si", 0.1672, 0.668, 0.0575], ["Si", 0.3341, 0.001, 0.0574], ["Si", 0.1667, 0.1679, 0.0577], ["Si", 0.334, 0.5012, 0.0576], ["Si", 0.5002, 0.8343, 0.0575], ["Si", 0.5, 0.3341, 0.0577], ["Si", 0.6674, 0.668, 0.0577], ["Si", 0.8335, 0.0004, 0.0578], ["Si", 0.6663, 0.1664, 0.0577], ["Si", 0.8338, 0.5006, 0.058], ["Si", 0.0012, 0.8339, 0.0575], ["Si", 0.0002, 0.3339, 0.0577], ["C", 0.1667, 0.5, 0.0722], ["C", 0.3333, 0.8333, 0.0722], ["C", 0.1667, 1.0, 0.0722], ["C", 0.3333, 0.3333, 0.0722], ["C", 0.5, 0.6667, 0.0722], ["C", 0.5, 0.1667, 0.0722], ["C", 0.6667, 0.5, 0.0722], ["C", 0.8333, 0.8333, 0.0722], ["C", 0.6667, 1.0, 0.0722], ["C", 0.8333, 0.3333, 0.0722], ["C", 0.0, 0.6667, 0.0722], ["C", 0.0, 0.1667, 0.0722], ["Si", 0.1667, 0.5, 0.1158], ["Si", 0.3333, 0.8333, 0.1158], ["Si", 0.1667, 1.0, 0.1158], ["Si", 0.3333, 0.3333, 0.1158], ["Si", 0.5, 0.6667, 0.1158], ["Si", 0.5, 0.1667, 0.1158], ["Si", 0.6667, 0.5, 0.1158], ["Si", 0.8333, 0.8333, 0.1158], ["Si", 0.6667, 1.0, 0.1158], ["Si", 0.8333, 0.3333, 0.1158], ["Si", 0.0, 0.6667, 0.1158], ["Si", 0.0, 0.1667, 0.1158], ["C", 0.1667, 0.6667, 0.1303], ["C", 0.3333, 0.0, 0.1303], ["C", 0.1667, 0.1667, 0.1303], ["C", 0.3333, 0.5, 0.1303], ["C", 0.5, 0.8333, 0.1303], ["C", 0.5, 0.3333, 0.1303], ["C", 0.6667, 0.6667, 0.1303], ["C", 0.8333, 0.0, 0.1303], ["C", 0.6667, 0.1667, 0.1303], ["C", 0.8333, 0.5, 0.1303], ["C", 0.0, 0.8333, 0.1303], ["C", 0.0, 0.3333, 0.1303], ["Si", 0.1667, 0.6667, 0.1737], ["Si", 0.3333, 0.0, 0.1737], ["Si", 0.1667, 0.1667, 0.1737], ["Si", 0.3333, 0.5, 0.1737], ["Si", 0.5, 0.8333, 0.1737], ["Si", 0.5, 0.3333, 0.1737], ["Si", 0.6667, 0.6667, 0.1737], ["Si", 0.8333, 0.0, 0.1737], ["Si", 0.6667, 0.1667, 0.1737], ["Si", 0.8333, 0.5, 0.1737], ["Si", 0.0, 0.8333, 0.1737], ["Si", 0.0, 0.3333, 0.1737], ["C", 1.0, 0.5, 0.188], ["C", 0.1667, 0.8333, 0.188], ["C", 0.0, 0.0, 0.188], ["C", 0.1667, 0.3333, 0.188], ["C", 0.3333, 0.6667, 0.188], ["C", 0.3333, 0.1667, 0.188], ["C", 0.5, 0.5, 0.188], ["C", 0.6667, 0.8333, 0.188], ["C", 0.5, 1.0, 0.188], ["C", 0.6667, 0.3333, 0.188], ["C", 0.8333, 0.6667, 0.188], ["C", 0.8333, 0.1667, 0.188], ["Si", 1.0, 0.5, 0.2316], ["Si", 0.1667, 0.8333, 0.2316], ["Si", 0.0, 0.0, 0.2316], ["Si", 0.1667, 0.3333, 0.2316], ["Si", 0.3333, 0.6667, 0.2316], ["Si", 0.3333, 0.1667, 0.2316], ["Si", 0.5, 0.5, 0.2316], ["Si", 0.6667, 0.8333, 0.2316], ["Si", 0.5, 1.0, 0.2316], ["Si", 0.6667, 0.3333, 0.2316], ["Si", 0.8333, 0.6667, 0.2316], ["Si", 0.8333, 0.1667, 0.2316], ["C", 0.1667, 0.6667, 0.2461], ["C", 0.3333, 0.0, 0.2461], ["C", 0.1667, 0.1667, 0.2461], ["C", 0.3333, 0.5, 0.2461], ["C", 0.5, 0.8333, 0.2461], ["C", 0.5, 0.3333, 0.2461], ["C", 0.6667, 0.6667, 0.2461], ["C", 0.8333, 0.0, 0.2461], ["C", 0.6667, 0.1667, 0.2461], ["C", 0.8333, 0.5, 0.2461], ["C", 0.0, 0.8333, 0.2461], ["C", 0.0, 0.3333, 0.2461], ["H", 0.1667, 0.6667, 0.2707], ["H", 0.3333, 0.0, 0.2707], ["H", 0.1667, 0.1667, 0.2707], ["H", 0.3333, 0.5, 0.2707], ["H", 0.5, 0.8333, 0.2707], ["H", 0.5, 0.3333, 0.2707], ["H", 0.6667, 0.6667, 0.2707], ["H", 0.8333, 0.0, 0.2707], ["H", 0.6667, 0.1667, 0.2707], ["H", 0.8333, 0.5, 0.2707], ["H", 0.0, 0.8333, 0.2707], ["H", 0.0, 0.3333, 0.2707], ["O", 0.9831, 0.1146, 0.7267], ["Hf", 0.4747, 0.4569, 0.7592], ["Hf", 0.3429, 0.3467, 0.9341], ["Hf", 0.1483, 0.5123, 0.9311], ["Hf", 0.8063, 0.0229, 0.6949], ["Al", 0.6361, 0.1206, 0.8598], ["O", 0.6651, 0.8498, 0.9612], ["Al", 0.8969, 0.9572, 0.7587], ["O", 0.1967, 0.8625, 0.96], ["O", 0.9173, 0.0457, 0.8438], ["O", 0.2039, 0.1415, 0.8484], ["Hf", 0.1519, 0.1226, 0.6984], ["Hf", 0.7016, 0.0452, 0.9292], ["O", 0.0116, 0.5066, 0.9624], ["N", 0.0245, 0.1254, 0.7853], ["O", 0.8249, 0.1721, 0.6664], ["O", 0.1998, 0.7038, 0.9099], ["N", 0.7658, 0.4922, 0.8399], ["N", 0.6201, 0.0147, 0.7223], ["O", 0.1791, 0.3623, 0.9615], ["Hf", 0.1285, 0.3065, 0.757], ["N", 0.5185, 0.5188, 0.9598], ["O", 0.4917, 0.316, 0.7839], ["O", 0.1503, 0.4805, 0.7251], ["O", 0.4789, 0.6382, 0.7272], ["N", 0.9955, 0.6435, 0.7263], ["O", 0.5011, 0.002, 0.6653], ["O", 0.9929, 0.8253, 0.8407], ["O", 0.0162, 0.365, 0.8984], ["O", 0.3441, 0.1698, 0.6707], ["Al", 0.6563, 0.1859, 0.7399], ["N", 0.8137, 0.6569, 0.671], ["O", 0.7886, 0.5048, 0.7816], ["Al", 0.3494, 0.8752, 0.932], ["O", 0.8342, 0.6623, 0.9627], ["N", 0.9971, 0.5118, 0.6689], ["Al", 0.4397, 0.8616, 0.8222], ["O", 0.8501, 0.026, 0.901], ["N", 0.4884, 0.4891, 0.6714], ["O", 0.3374, 0.68, 0.9607], ["O", 0.8271, 0.1668, 0.9625], ["O", 0.678, 0.6863, 0.9045], ["O", 0.8137, 0.3433, 0.7276], ["Hf", 0.1468, 0.8381, 0.759], ["Hf", 0.558, 0.8437, 0.7506], ["Hf", 0.8935, 0.4324, 0.8696], ["O", 0.6884, 0.1711, 0.8973], ["N", 0.5054, 0.362, 0.9044], ["Hf", 0.6333, 0.5196, 0.8706], ["O", 0.2936, 0.4544, 0.783], ["O", 0.2025, 0.8381, 0.6696], ["O", 0.0746, 0.5908, 0.8512], ["O", 0.2459, 0.9966, 0.7885], ["O", 0.1971, 0.9874, 0.7218], ["O", 0.3877, 0.6709, 0.8278], ["Hf", 0.8428, 0.1287, 0.807], ["O", 0.7641, 0.847, 0.7272], ["O", 0.0013, 0.3623, 0.7858], ["Hf", 0.3649, 0.1757, 0.8781], ["O", 0.5235, 0.1899, 0.8469], ["Hf", 0.821, 0.6801, 0.8099], ["Hf", 0.6934, 0.4953, 0.9378], ["N", 0.9809, 0.0077, 0.6709], ["Hf", 0.9432, 0.4919, 0.7604], ["Hf", 0.1756, 0.5276, 0.816], ["Hf", 0.1559, 0.6568, 0.6981], ["Al", 0.505, 0.332, 0.6932], ["Hf", 0.6428, 0.3196, 0.8095], ["O", 0.5067, 0.8613, 0.9138], ["O", 0.3098, 0.8163, 0.7276], ["Hf", 0.8352, 0.4977, 0.6943], ["O", 0.3072, 0.874, 0.8432], ["N", 0.1889, 0.1843, 0.9061], ["Hf", 0.5202, 0.6905, 0.9316], ["O", 0.8024, 0.2549, 0.8401], ["O", 0.8166, 0.5154, 0.9001], ["O", 0.5009, 0.0006, 0.9598], ["O", 0.4428, 0.8615, 0.7824], ["O", 0.3356, 0.5201, 0.9132], ["N", 0.3043, 0.9885, 0.9027], ["O", 0.1736, 0.3173, 0.6688], ["Hf", 0.1553, 0.803, 0.8737], ["O", 0.005, 0.8534, 0.899], ["O", 0.6708, 0.3373, 0.9634], ["Hf", 0.0999, 0.0146, 0.8119], ["Hf", 0.1386, 0.9957, 0.9319], ["O", 0.6517, 0.3391, 0.6684], ["Hf", 0.3149, 0.4823, 0.6974], ["Hf", 0.0561, 0.209, 0.8752], ["O", 0.7433, 0.9563, 0.7782], ["Hf", 0.3944, 0.9968, 0.7017], ["O", 0.5101, 0.1982, 0.7204], ["O", 0.6673, 0.8358, 0.6684], ["O", 0.6021, 0.6303, 0.7874], ["O", 0.7003, 0.2019, 0.781], ["O", 0.3166, 0.645, 0.6688], ["O", 0.6239, 0.4832, 0.7215], ["Al", 0.5193, 0.6167, 0.8244], ["O", 0.3171, 0.1737, 0.9619], ["O", 0.1195, 0.6514, 0.7849], ["N", 0.7001, 0.7193, 0.8435], ["O", 0.111, 0.3553, 0.8418], ["Hf", 0.8458, 0.863, 0.8748], ["N", 0.2988, 0.3198, 0.727], ["O", 0.4648, 0.4509, 0.8434], ["Hf", 0.6659, 0.671, 0.6967], ["N", 0.9576, 0.8371, 0.7769], ["O", 0.0052, 0.9996, 0.963], ["O", 0.6175, 0.983, 0.8354]]}, "structure_after_r2scan": {"lattice_angstrom": [[9.228, 5.328, 0.0], [-9.228, 5.328, 0.0], [0.0, 0.0, 43.494]], "sites_fractional": [["Si", 0.9979, 0.4981, 0.63], ["Si", 0.1701, 0.8309, 0.6316], ["Si", 0.9928, 0.9956, 0.632], ["Si", 0.1642, 0.3262, 0.6305], ["Si", 0.3288, 0.6602, 0.6302], ["Si", 0.3327, 0.1631, 0.6301], ["Si", 0.4971, 0.496, 0.6312], ["Si", 0.6645, 0.8308, 0.6296], ["Si", 0.4995, 0.9979, 0.6288], ["Si", 0.6622, 0.3302, 0.6295], ["Si", 0.8308, 0.6631, 0.6319], ["Si", 0.8305, 0.1662, 0.6293], ["C", 0.166, 0.6648, 0.6157], ["C", 0.3321, 0.9981, 0.6158], ["C", 0.1644, 0.1608, 0.6165], ["C", 0.3306, 0.4954, 0.6161], ["C", 0.4966, 0.8284, 0.6162], ["C", 0.4964, 0.3302, 0.6158], ["C", 0.6643, 0.664, 0.6163], ["C", 0.8295, 0.9977, 0.6154], ["C", 0.6647, 0.1659, 0.6151], ["C", 0.8299, 0.4967, 0.6157], ["C", 0.0003, 0.8307, 0.618], ["C", 0.0001, 0.3312, 0.6161], ["Si", 0.1665, 0.6665, 0.5723], ["Si", 0.3325, 0.9997, 0.5722], ["Si", 0.1662, 0.1653, 0.5726], ["Si", 0.3328, 0.4992, 0.5725], ["Si", 0.4993, 0.832, 0.5723], ["Si", 0.4991, 0.3328, 0.5722], ["Si", 0.6662, 0.666, 0.5726], ["Si", 0.8327, 0.9993, 0.5723], ["Si", 0.6665, 0.1669, 0.5719], ["Si", 0.8326, 0.4996, 0.5724], ["Si", 0.0002, 0.8327, 0.5733], ["Si", 0.0003, 0.3331, 0.5724], ["C", 0.1667, 0.5, 0.5578], ["C", 0.3333, 0.8333, 0.5578], ["C", 0.1667, 1.0, 0.5578], ["C", 0.3333, 0.3333, 0.5578], ["C", 0.5, 0.6667, 0.5578], ["C", 0.5, 0.1667, 0.5578], ["C", 0.6667, 0.5, 0.5578], ["C", 0.8333, 0.8333, 0.5578], ["C", 0.6667, 1.0, 0.5578], ["C", 0.8333, 0.3333, 0.5578], ["C", 0.0, 0.6667, 0.5578], ["C", 0.0, 0.1667, 0.5578], ["Si", 0.1667, 0.5, 0.5143], ["Si", 0.3333, 0.8333, 0.5143], ["Si", 0.1667, 1.0, 0.5143], ["Si", 0.3333, 0.3333, 0.5143], ["Si", 0.5, 0.6667, 0.5143], ["Si", 0.5, 0.1667, 0.5143], ["Si", 0.6667, 0.5, 0.5143], ["Si", 0.8333, 0.8333, 0.5143], ["Si", 0.6667, 1.0, 0.5143], ["Si", 0.8333, 0.3333, 0.5143], ["Si", 0.0, 0.6667, 0.5143], ["Si", 0.0, 0.1667, 0.5143], ["C", 0.1667, 0.6667, 0.4998], ["C", 0.3333, 0.0, 0.4998], ["C", 0.1667, 0.1667, 0.4998], ["C", 0.3333, 0.5, 0.4998], ["C", 0.5, 0.8333, 0.4998], ["C", 0.5, 0.3333, 0.4998], ["C", 0.6667, 0.6667, 0.4998], ["C", 0.8333, 0.0, 0.4998], ["C", 0.6667, 0.1667, 0.4998], ["C", 0.8333, 0.5, 0.4998], ["C", 0.0, 0.8333, 0.4998], ["C", 0.0, 0.3333, 0.4998], ["Si", 0.1667, 0.6667, 0.4564], ["Si", 0.3333, 0.0, 0.4564], ["Si", 0.1667, 0.1667, 0.4564], ["Si", 0.3333, 0.5, 0.4564], ["Si", 0.5, 0.8333, 0.4564], ["Si", 0.5, 0.3333, 0.4564], ["Si", 0.6667, 0.6667, 0.4564], ["Si", 0.8333, 0.0, 0.4564], ["Si", 0.6667, 0.1667, 0.4564], ["Si", 0.8333, 0.5, 0.4564], ["Si", 0.0, 0.8333, 0.4564], ["Si", 0.0, 0.3333, 0.4564], ["C", 1.0, 0.5, 0.4421], ["C", 0.1667, 0.8333, 0.4421], ["C", 0.0, 0.0, 0.4421], ["C", 0.1667, 0.3333, 0.4421], ["C", 0.3333, 0.6667, 0.4421], ["C", 0.3333, 0.1667, 0.4421], ["C", 0.5, 0.5, 0.4421], ["C", 0.6667, 0.8333, 0.4421], ["C", 0.5, 1.0, 0.4421], ["C", 0.6667, 0.3333, 0.4421], ["C", 0.8333, 0.6667, 0.4421], ["C", 0.8333, 0.1667, 0.4421], ["Si", 1.0, 0.5, 0.3985], ["Si", 0.1667, 0.8333, 0.3985], ["Si", 0.0, 0.0, 0.3985], ["Si", 0.1667, 0.3333, 0.3985], ["Si", 0.3333, 0.6667, 0.3985], ["Si", 0.3333, 0.1667, 0.3985], ["Si", 0.5, 0.5, 0.3985], ["Si", 0.6667, 0.8333, 0.3985], ["Si", 0.5, 1.0, 0.3985], ["Si", 0.6667, 0.3333, 0.3985], ["Si", 0.8333, 0.6667, 0.3985], ["Si", 0.8333, 0.1667, 0.3985], ["C", 0.1667, 0.6667, 0.384], ["C", 0.3333, 0.0, 0.384], ["C", 0.1667, 0.1667, 0.384], ["C", 0.3333, 0.5, 0.384], ["C", 0.5, 0.8333, 0.384], ["C", 0.5, 0.3333, 0.384], ["C", 0.6667, 0.6667, 0.384], ["C", 0.8333, 0.0, 0.384], ["C", 0.6667, 0.1667, 0.384], ["C", 0.8333, 0.5, 0.384], ["C", 0.0, 0.8333, 0.384], ["C", 0.0, 0.3333, 0.384], ["H", 0.1667, 0.6667, 0.3594], ["H", 0.3333, 0.0, 0.3594], ["H", 0.1667, 0.1667, 0.3594], ["H", 0.3333, 0.5, 0.3594], ["H", 0.5, 0.8333, 0.3594], ["H", 0.5, 0.3333, 0.3594], ["H", 0.6667, 0.6667, 0.3594], ["H", 0.8333, 0.0, 0.3594], ["H", 0.6667, 0.1667, 0.3594], ["H", 0.8333, 0.5, 0.3594], ["H", 0.0, 0.8333, 0.3594], ["H", 0.0, 0.3333, 0.3594], ["Si", 0.0009, 0.5018, 0.9998], ["Si", 0.172, 0.838, 0.9988], ["Si", 0.0003, 0.0011, 0.0003], ["Si", 0.1677, 0.3381, 0.9999], ["Si", 0.3356, 0.6704, 0.9995], ["Si", 0.332, 0.1688, 0.0001], ["Si", 0.5057, 0.5054, 0.9996], ["Si", 0.6696, 0.838, 0.9995], ["Si", 0.5015, 0.0028, 0.9983], ["Si", 0.6683, 0.3338, 0.001], ["Si", 0.837, 0.6691, 0.0003], ["Si", 0.8342, 0.1685, 0.9999], ["C", 0.1688, 0.67, 0.0135], ["C", 0.3363, 0.0037, 0.0137], ["C", 0.1665, 0.1702, 0.0143], ["C", 0.3364, 0.5039, 0.0138], ["C", 0.5015, 0.8364, 0.0137], ["C", 0.5005, 0.3351, 0.0141], ["C", 0.6706, 0.6719, 0.0142], ["C", 0.8347, 0.0023, 0.0142], ["C", 0.6669, 0.1667, 0.0141], ["C", 0.8352, 0.5014, 0.0148], ["C", 0.0042, 0.8354, 0.0139], ["C", 0.0006, 0.3351, 0.0141], ["Si", 0.167, 0.6675, 0.0574], ["Si", 0.334, 0.0006, 0.0575], ["Si", 0.1664, 0.1674, 0.0577], ["Si", 0.334, 0.5008, 0.0575], ["Si", 0.5001, 0.8338, 0.0574], ["Si", 0.4997, 0.3335, 0.0577], ["Si", 0.6672, 0.6677, 0.0577], ["Si", 0.8333, 0.0001, 0.0577], ["Si", 0.6662, 0.1661, 0.0577], ["Si", 0.8339, 0.5002, 0.0579], ["Si", 0.001, 0.8333, 0.0576], ["Si", 0.9999, 0.3333, 0.0577], ["C", 0.1667, 0.5, 0.0722], ["C", 0.3333, 0.8333, 0.0722], ["C", 0.1667, 1.0, 0.0722], ["C", 0.3333, 0.3333, 0.0722], ["C", 0.5, 0.6667, 0.0722], ["C", 0.5, 0.1667, 0.0722], ["C", 0.6667, 0.5, 0.0722], ["C", 0.8333, 0.8333, 0.0722], ["C", 0.6667, 1.0, 0.0722], ["C", 0.8333, 0.3333, 0.0722], ["C", 0.0, 0.6667, 0.0722], ["C", 0.0, 0.1667, 0.0722], ["Si", 0.1667, 0.5, 0.1158], ["Si", 0.3333, 0.8333, 0.1158], ["Si", 0.1667, 1.0, 0.1158], ["Si", 0.3333, 0.3333, 0.1158], ["Si", 0.5, 0.6667, 0.1158], ["Si", 0.5, 0.1667, 0.1158], ["Si", 0.6667, 0.5, 0.1158], ["Si", 0.8333, 0.8333, 0.1158], ["Si", 0.6667, 1.0, 0.1158], ["Si", 0.8333, 0.3333, 0.1158], ["Si", 0.0, 0.6667, 0.1158], ["Si", 0.0, 0.1667, 0.1158], ["C", 0.1667, 0.6667, 0.1303], ["C", 0.3333, 0.0, 0.1303], ["C", 0.1667, 0.1667, 0.1303], ["C", 0.3333, 0.5, 0.1303], ["C", 0.5, 0.8333, 0.1303], ["C", 0.5, 0.3333, 0.1303], ["C", 0.6667, 0.6667, 0.1303], ["C", 0.8333, 0.0, 0.1303], ["C", 0.6667, 0.1667, 0.1303], ["C", 0.8333, 0.5, 0.1303], ["C", 0.0, 0.8333, 0.1303], ["C", 0.0, 0.3333, 0.1303], ["Si", 0.1667, 0.6667, 0.1737], ["Si", 0.3333, 0.0, 0.1737], ["Si", 0.1667, 0.1667, 0.1737], ["Si", 0.3333, 0.5, 0.1737], ["Si", 0.5, 0.8333, 0.1737], ["Si", 0.5, 0.3333, 0.1737], ["Si", 0.6667, 0.6667, 0.1737], ["Si", 0.8333, 0.0, 0.1737], ["Si", 0.6667, 0.1667, 0.1737], ["Si", 0.8333, 0.5, 0.1737], ["Si", 0.0, 0.8333, 0.1737], ["Si", 0.0, 0.3333, 0.1737], ["C", 1.0, 0.5, 0.188], ["C", 0.1667, 0.8333, 0.188], ["C", 0.0, 0.0, 0.188], ["C", 0.1667, 0.3333, 0.188], ["C", 0.3333, 0.6667, 0.188], ["C", 0.3333, 0.1667, 0.188], ["C", 0.5, 0.5, 0.188], ["C", 0.6667, 0.8333, 0.188], ["C", 0.5, 1.0, 0.188], ["C", 0.6667, 0.3333, 0.188], ["C", 0.8333, 0.6667, 0.188], ["C", 0.8333, 0.1667, 0.188], ["Si", 1.0, 0.5, 0.2316], ["Si", 0.1667, 0.8333, 0.2316], ["Si", 0.0, 0.0, 0.2316], ["Si", 0.1667, 0.3333, 0.2316], ["Si", 0.3333, 0.6667, 0.2316], ["Si", 0.3333, 0.1667, 0.2316], ["Si", 0.5, 0.5, 0.2316], ["Si", 0.6667, 0.8333, 0.2316], ["Si", 0.5, 1.0, 0.2316], ["Si", 0.6667, 0.3333, 0.2316], ["Si", 0.8333, 0.6667, 0.2316], ["Si", 0.8333, 0.1667, 0.2316], ["C", 0.1667, 0.6667, 0.2461], ["C", 0.3333, 0.0, 0.2461], ["C", 0.1667, 0.1667, 0.2461], ["C", 0.3333, 0.5, 0.2461], ["C", 0.5, 0.8333, 0.2461], ["C", 0.5, 0.3333, 0.2461], ["C", 0.6667, 0.6667, 0.2461], ["C", 0.8333, 0.0, 0.2461], ["C", 0.6667, 0.1667, 0.2461], ["C", 0.8333, 0.5, 0.2461], ["C", 0.0, 0.8333, 0.2461], ["C", 0.0, 0.3333, 0.2461], ["H", 0.1667, 0.6667, 0.2707], ["H", 0.3333, 0.0, 0.2707], ["H", 0.1667, 0.1667, 0.2707], ["H", 0.3333, 0.5, 0.2707], ["H", 0.5, 0.8333, 0.2707], ["H", 0.5, 0.3333, 0.2707], ["H", 0.6667, 0.6667, 0.2707], ["H", 0.8333, 0.0, 0.2707], ["H", 0.6667, 0.1667, 0.2707], ["H", 0.8333, 0.5, 0.2707], ["H", 0.0, 0.8333, 0.2707], ["H", 0.0, 0.3333, 0.2707], ["O", 0.9839, 0.1116, 0.7268], ["Hf", 0.4775, 0.4494, 0.759], ["Hf", 0.3413, 0.3388, 0.9343], ["Hf", 0.1458, 0.5021, 0.9313], ["Hf", 0.804, 0.019, 0.6954], ["Al", 0.6268, 0.1033, 0.8599], ["O", 0.6639, 0.8445, 0.9611], ["Al", 0.9046, 0.956, 0.7589], ["O", 0.1941, 0.8562, 0.9603], ["O", 0.9124, 0.0295, 0.8434], ["O", 0.1966, 0.1286, 0.849], ["Hf", 0.1498, 0.1175, 0.698], ["Hf", 0.7, 0.0397, 0.9292], ["O", 0.0109, 0.5017, 0.9623], ["N", 0.0394, 0.1222, 0.7852], ["O", 0.8222, 0.166, 0.6667], ["O", 0.1979, 0.6943, 0.9105], ["N", 0.7596, 0.4762, 0.8399], ["N", 0.6198, 0.0024, 0.7236], ["O", 0.1774, 0.3568, 0.9617], ["Hf", 0.1351, 0.3037, 0.7566], ["N", 0.517, 0.5135, 0.9597], ["O", 0.4863, 0.3056, 0.784], ["O", 0.1541, 0.4767, 0.7243], ["O", 0.4827, 0.634, 0.7272], ["N", 0.99, 0.6311, 0.7264], ["O", 0.4999, 0.9983, 0.6658], ["O", 0.9849, 0.8102, 0.8409], ["O", 0.0165, 0.3537, 0.8984], ["O", 0.342, 0.1646, 0.6704], ["Al", 0.6522, 0.1758, 0.7394], ["N", 0.814, 0.6515, 0.671], ["O", 0.7803, 0.4941, 0.7814], ["Al", 0.3466, 0.866, 0.9325], ["O", 0.8341, 0.6589, 0.9629], ["N", 0.9962, 0.507, 0.6689], ["Al", 0.4288, 0.8403, 0.824], ["O", 0.8504, 0.0187, 0.9005], ["N", 0.4915, 0.4866, 0.6712], ["O", 0.3367, 0.676, 0.9607], ["O", 0.8243, 0.1612, 0.9624], ["O", 0.6756, 0.6758, 0.9047], ["O", 0.8088, 0.3331, 0.7265], ["Hf", 0.1409, 0.8252, 0.7585], ["Hf", 0.5708, 0.836, 0.753], ["Hf", 0.8795, 0.4085, 0.8701], ["O", 0.6963, 0.171, 0.8964], ["N", 0.5017, 0.3509, 0.9047], ["Hf", 0.6269, 0.5054, 0.8702], ["O", 0.2959, 0.4452, 0.783], ["O", 0.2014, 0.8334, 0.6696], ["O", 0.0655, 0.57, 0.8524], ["O", 0.2456, 0.9796, 0.7886], ["O", 0.1904, 0.9813, 0.722], ["O", 0.3731, 0.6477, 0.8296], ["Hf", 0.8673, 0.1352, 0.8077], ["O", 0.7694, 0.8424, 0.728], ["O", 0.9984, 0.3502, 0.784], ["Hf", 0.3598, 0.1651, 0.8784], ["O", 0.5152, 0.1749, 0.8473], ["Hf", 0.816, 0.6685, 0.8099], ["Hf", 0.6949, 0.4941, 0.9377], ["N", 0.9789, 0.0041, 0.6709], ["Hf", 0.9322, 0.4774, 0.7601], ["Hf", 0.1628, 0.5143, 0.8168], ["Hf", 0.1545, 0.6481, 0.6984], ["Al", 0.5042, 0.3267, 0.6928], ["Hf", 0.6355, 0.3028, 0.8094], ["O", 0.5059, 0.8564, 0.9141], ["O", 0.3004, 0.8109, 0.7278], ["Hf", 0.8324, 0.4886, 0.6937], ["O", 0.2897, 0.8527, 0.8425], ["N", 0.1861, 0.1748, 0.9066], ["Hf", 0.5188, 0.684, 0.9315], ["O", 0.7878, 0.2363, 0.8388], ["O", 0.813, 0.5028, 0.8999], ["O", 0.4998, 0.9961, 0.9598], ["O", 0.4467, 0.8407, 0.7842], ["O", 0.3351, 0.5132, 0.9135], ["N", 0.3002, 0.9774, 0.9027], ["O", 0.1753, 0.3155, 0.6686], ["Hf", 0.1471, 0.787, 0.8746], ["O", 0.0006, 0.8431, 0.8992], ["O", 0.6704, 0.3369, 0.9635], ["Hf", 0.1025, 0.0012, 0.8119], ["Hf", 0.133, 0.9856, 0.9323], ["O", 0.6491, 0.3326, 0.6679], ["Hf", 0.3198, 0.4797, 0.6969], ["Hf", 0.0474, 0.1924, 0.8762], ["O", 0.7571, 0.9598, 0.7795], ["Hf", 0.3856, 0.9886, 0.7012], ["O", 0.5068, 0.1895, 0.7198], ["O", 0.6678, 0.8311, 0.6686], ["O", 0.5986, 0.6249, 0.7873], ["O", 0.699, 0.1975, 0.7798], ["O", 0.3159, 0.6412, 0.6688], ["O", 0.6249, 0.4774, 0.721], ["Al", 0.5094, 0.5999, 0.8242], ["O", 0.3145, 0.1676, 0.9621], ["O", 0.1081, 0.6352, 0.7856], ["N", 0.6925, 0.7029, 0.8435], ["O", 0.0753, 0.3232, 0.8388], ["Hf", 0.84, 0.8494, 0.8742], ["N", 0.3018, 0.3154, 0.7263], ["O", 0.4585, 0.4343, 0.843], ["Hf", 0.6704, 0.6692, 0.6968], ["N", 0.9558, 0.8285, 0.7773], ["O", 0.0023, 0.9942, 0.9631], ["O", 0.5969, 0.952, 0.8406]]}, "definitions": "The barrier for holes is the channel's valence edge less the insulator's, and that for electrons is the insulator's conduction edge less the channel's. By our own rule, the glass's valence edge passes over one filled level for every 20 anions, which in oxides usually puts it 0.2 to 0.7 eV under the highest, and with nitrogen can put it further. Its conduction edge passes over up to as many empty levels that are spread over fewer than ten atoms.", "run_times": ["r²SCAN and HSE06 on the channel's crystal (8 atoms): 8 s on 16 vCPUs (Intel Xeon).", "melt, quench and vibrations of the glass with PET-MAD, 6 runs (109 atoms): 2,021 to 3,197 s each on 4 vCPUs (AMD EPYC).", "r²SCAN relaxation of the glass in the DFT code, 6 runs (109 atoms): 165 to 440 s each on 16 vCPUs (AMD EPYC).", "levels of the glass in the DFT code, once with HSE06 and twice with dielectric-dependent PBE0, 6 runs (109 atoms): 573 to 859 s each on 16 vCPUs (AMD EPYC, Intel Xeon).", "melt and quench of the insulator on the channel with PET-MAD, 10 runs (277 atoms): 1,428 to 2,569 s each on 16 vCPUs (AMD EPYC).", "r²SCAN relaxation of the stack in the DFT code, 10 runs (373 atoms): 226 to 657 s each on 16 vCPUs (AMD EPYC, Intel Xeon)."]}